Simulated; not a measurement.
{"formula": "Zn4In2O7", "space_group": "P6_3/mmc", "property": "Seebeck coefficient against doping and temperature", "of": {"carriers": "electrons"}, "method": {"name": "Boltzmann equation at a constant relaxation time, on r²SCAN's bands with spin–orbit coupling", "program": "The DFT code and BoltzTraP2 26.3.1", "known_error": "In our only tests with gaps over 1 eV in r²SCAN, on three oxides and TiCoSb, whose gaps reach 2.2 eV, it fell short of all 14 measured coefficients, typically by a third. Our checks add no k-points between the lines that a note describes, so a value can occasionally be off by several times what they show, above all where many bands cross near an edge, as in a supercell."}, "notes": ["Each mass is that of one parabolic band with as many electrons and the same conductivity or Seebeck coefficient. Those are of the electrons alone, and count the undoped crystal's own among them.", "The values without an axis are for grains of all orientations side by side.", "While one sign of carrier conducts, the coefficient depends on how the relaxation time changes with energy, and not on its length. The second set of values has scattering in proportion to the density of states, which in doped crystals missed measurements by more, nearly always falling short, and sometimes had the wrong sign.", "The highest power factor is sought among the dopings of 10¹⁷ to 10²¹ per cm³ that give the coefficient the carriers' own sign, and leave the Fermi level within 0.5 eV of the gap.", "Doping only moves the Fermi level in the static crystal's bands, which is crude at 10²¹ per cm³. Phonon drag and polarons are left out, and whether the crystal can be so doped or so heated isn't calculated.", "The remaining notes are on the crystal's structure and ground state.", "The gap of an oxide of Zn, Cd, In or tetravalent Sn in r²SCAN is often half the real one."], "values": {"net_doping_per_cm3": [1e+18, 1e+19, 1e+20, 1e+21], "seebeck_coefficient_microvolt_per_K": {"300 K": [-291, -118, -31, null], "600 K": [-380, -192, -60, null], "900 K": [-433, -243, -88, null]}, "seebeck_coefficient_with_scattering_by_density_of_states_microvolt_per_K": {"300 K": [-244, -80, -4, null], "600 K": [-326, -140, -18, null], "900 K": [-375, -184, -38, null]}, "seebeck_coefficient_by_axis_microvolt_per_K": {"a": {"300 K": [-292, -121, -36, null], "600 K": [-386, -199, -71, null], "900 K": [-443, -253, -101, null]}, "c": {"300 K": [-290, null, null, null], "600 K": [null, null, null, null], "900 K": [null, null, null, null]}}, "conductivity_over_relaxation_time_1e18_per_ohm_m_s": {"300 K": [0.13, 1.2, null, null], "600 K": [0.12, 1.1, null, null], "900 K": [0.1, 1.0, null, null]}, "conductivity_over_relaxation_time_by_axis_1e18_per_ohm_m_s": {"a": {"300 K": [0.13, 1.2, 9.5, null], "600 K": [0.12, 1.1, 9.2, null], "900 K": [0.11, 1.1, 8.9, null]}, "c": {"300 K": [0.13, null, null, null], "600 K": [null, null, null, null], "900 K": [null, null, null, null]}}, "undoped_seebeck_coefficient_microvolt_per_K": {"600 K": -822, "900 K": -542}, "undoped_seebeck_coefficient_with_scattering_by_density_of_states_microvolt_per_K": {"600 K": -886, "900 K": -567}, "undoped_seebeck_coefficient_by_axis_microvolt_per_K": {"a": {"600 K": -776, "900 K": -520}, "c": {"600 K": null, "900 K": null}}, "undoped_conductivity_over_relaxation_time_1e18_per_ohm_m_s": {"600 K": 0.00018, "900 K": 0.012}, "undoped_conductivity_over_relaxation_time_by_axis_1e18_per_ohm_m_s": {"a": {"600 K": 0.00019, "900 K": 0.013}, "c": {"600 K": null, "900 K": null}}, "undoped_carriers_of_each_sign_per_cm3": {"600 K": 1400000000000000.0, "900 K": 1.1e+17}, "fermi_level_above_the_conduction_band_bottom_eV": {"300 K": [-0.02, 0.07, 0.31, null], "600 K": [-0.1, 0.04, 0.3, null], "900 K": [-0.2, -0.01, 0.28, null]}, "conductivity_mass_in_electron_masses": {"300 K": [0.22, 0.23, null, null], "600 K": [0.24, 0.25, null, null], "900 K": [0.27, 0.28, null, null]}, "seebeck_mass_in_electron_masses": {"300 K": [0.2, 0.21, 0.22, null], "600 K": [0.21, 0.21, 0.22, null], "900 K": [0.21, 0.21, 0.22, null]}, "highest_power_factor_over_relaxation_time_1e10_W_per_m_K2_s": {"300 K": null, "600 K": null, "900 K": null}, "doping_at_that_power_factor_per_cm3": {"300 K": null, "600 K": null, "900 K": null}, "seebeck_coefficient_at_that_power_factor_microvolt_per_K": {"300 K": null, "600 K": null, "900 K": null}, "gap_of_these_bands_eV": 1.12}, "structure": {"cell": {"a": 3.388, "c": 33.008}, "sites": [["Zn", "4e", 0, 0, 0.1665], ["Zn", "4f", "1/3", "2/3", 0.0906], ["In", "2a", 0, 0, 0], ["In", "2c", "1/3", "2/3", 0.25], ["O", "2b", 0, 0, 0.25], ["O", "4e", 0, 0, 0.1071], ["O", "4f", "1/3", "2/3", 0.0314], ["O", "4f", "1/3", "2/3", 0.1836]], "relaxed_in": "r²SCAN", "starting_structure": "a calculated one from the Alexandria database"}, "ground_state": {"method": "r²SCAN", "program": "dft", "energy_above_hull_meV_per_atom": 79, "magnetic_order": "none"}, "notes_on_the_results": {"notes": ["The bands have a gap of 1.12 eV, against a gap of 1.13 eV without spin–orbit coupling.", "The sums count the calculated bands' states within 1.2 eV of the band edges, with BoltzTraP2's limit on the Fermi function's argument (fd._FD_XMAX) set to 60. For the second set, our script finds the mean squared velocity at each energy in bins of 0.005 meV, on up to eight randomly shifted k-meshes.", "BoltzTraP2 interpolated the bands from 162 k-points that symmetry leaves distinct, and misses further points near the edges by about 1 meV. The crystal's lattice planes lie up to 33.0 Å apart, so each k-point near a band edge was put on a line of 16 across the zone, at right angles to those planes. As a check, the sums were repeated with lines of half as many, and with a Fourier series that is smoother from one line to the next, each time with other random shifts. That changes the given tables of Seebeck coefficients and conductivities by 5% or less, with a coefficient's size taken as at least 86 μV/K and at most 500. Any that it changes by over 5%, or doesn't give, is null, as is an axis's coefficient wherever its conductivity is. So is any mass or power factor that rests on one, or itself changes by over 10%, or whose best doping isn't settled.", "The undoped values hang on the gap, and the coefficient above all on the assumption that electrons and holes have the same relaxation time. At 600 K they hold only for a perfect crystal, since a real one's defects can outnumber so few carriers. At 300 K so few carriers cross the gap that they aren't given.", "A Seebeck coefficient is also null where the Fermi level would lie over 0.5 eV beyond the gap, which wasn't calculated."]}, "run_times": {"this_property": ["r²SCAN+SOC single point with band energies, 3 runs (26 atoms, 49 k-points): from 13 s (bands at 3 k-points) to 29 s (bands at 32 k-points) on 16 vCPUs (AMD EPYC), summing to 70 s.", "r²SCAN+SOC single point with band energies (26 atoms, 49 k-points, bands at 129 k-points): 2.4 min on 16 vCPUs (Intel Xeon).", "BoltzTraP2, band interpolation and Boltzmann transport, 3 runs (26 atoms, 28 bands): from 38 s (90 irreducible k-points) to 2.7 min (162 irreducible k-points) on 4 vCPUs (AMD EPYC), summing to 5.5 min.", "Together these used 79 vCPU-minutes."]}}